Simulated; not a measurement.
{"formula": "Y5ScAl4", "space_group": "P4/mmm", "property": "magnetic moments under pressure", "method": {"name": "r²SCAN, from cells of slightly less and more volume with the shape and atoms relaxed, at 0 K", "program": "dft", "known_error": "In our tests of r²SCAN on three strongly magnetic metals, the net moment's fall with pressure was within 12% of the measured one in two of them, but three times too small in YFe₂, and in 29 crystals whose d ln m/d ln V was 1 or more, another meta-GGA found no magnetic order in half, and typically differed by a factor of two in the rest."}, "notes": ["The remaining notes are on the crystal's structure and ground state.", "r²SCAN can give a metal moments that are too large, or that the real one lacks, and can choose the wrong order."], "caution": "The crystal's structure or ground state is in some doubt; see the notes after the results.", "values": {"log_moment_slope_with_log_volume": 0.35, "hydrostatic_bulk_modulus_GPa": 61.1}, "structure": {"cell": {"a": 3.611, "c": 18.934}, "sites": [["Y", "1a", 0, 0, 0], ["Y", "2g", 0, 0, 0.1897], ["Y", "2g", 0, 0, 0.3798], ["Sc", "1d", 0.5, 0.5, 0.5], ["Al", "2h", 0.5, 0.5, 0.0949], ["Al", "2h", 0.5, 0.5, 0.2858]], "relaxed_in": "r²SCAN", "starting_structure": "a calculated one from the Alexandria database"}, "ground_state": {"method": "r²SCAN", "program": "dft", "energy_above_hull_meV_per_atom": 58, "magnetic_order": "ferromagnetic", "kind_of_order_is_decided_in_this_method": false}, "notes_on_the_results": {"notes": ["With 2% less and more volume (steps of 0.02 in ln V), and the shape and atoms relaxed, in the same magnetic order, the pressure changes by +1.27 and −1.18 GPa, which is a bulk modulus of 61.1 GPa. Each 1% of volume changes a by 0.32% and c by 0.37%.", "The integral of the spin density's size, which is 0.24 μB per atom, changes by −0.73% when squeezed and by +0.66% when stretched, so d ln m/d ln V is 0.35. The net moment changes by −0.001 and +0.001 μB per formula unit.", "The remaining notes are on the crystal's structure and ground state.", "The magnetic order is undecided, since the lowest states are too close to rank with confidence."]}, "run_times": {"this_property": ["r²SCAN relaxation in a fixed cell, 7 runs (10 atoms, 392 k-points, spin-polarised): from 19 s (1 step) to 49 s (3 steps) on 16 vCPUs, summing to 3.7 min."]}}